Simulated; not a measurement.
{"formula": "C12H8O14Sr2", "space_group": "P-1", "property": "orbital make-up of the electronic states", "method": {"name": "r²SCAN+rVV10, with Löwdin's projections of the states", "program": "our DFT code", "known_error": "In our tests on 61 crystals, our DFT code and VASP agreed within 0.05 eV on a centre and 1 point on a share nine times in ten, but another choice of orbitals often changes a share by 10 to 60% of itself, and typically moves a centre by 0.1 eV, or by 0.3 for an early metal's d and 0.7 for a metal's p."}, "notes": ["Our DFT code projects the states on free atoms' orbitals, made orthogonal by Löwdin's method, and our own script averages over energy, so counts and shares are approximate.", "A shell's centre is the mean energy of the middle 80% of its filled states, over all its element's atoms, and its marks are the means around their 10% and 90% points. Its count includes its share of the bonds, so a formally empty shell has one too.", "What a shell has below the lowest energy that is counted, as in the 2s bands of N, O and F, is left out, so its count can be short.", "Energies are from the valence-band top, and states are counted down to −12 eV. A shell may have gaps between its marks, so its centre is a mean and needn't be a level. Weight in a distant band can pull a mark far out, and the centre too.", "The shares of the highest filled and the lowest empty state are means over any states that are degenerate with them. Those within 0.3 eV can differ, since a flatter band nearby can outweigh that state.", "The rest of the states lies in shells that aren't named, such as most elements' outer s, or in no orbital, as between the atoms. Most metals' empty p shells aren't projected on, so their neighbours' counts and shares take in part of that weight.", "The empty d shell of Sr is projected on for the shares, and not for the counts.", "The d shell of Sr is wide enough to take in part of the neighbours' states, so its weight in the filled states can be too high.", "The remaining notes are on the crystal's structure and ground state.", "The gap in r²SCAN+rVV10 is typically 20 to 30% too narrow, by our tests."], "values": {"filled_shells": {"H 1s": {"electrons_per_atom": 0.4, "centre_eV": -6.58, "lower_mark_eV": -9.9, "upper_mark_eV": -3.5}, "C 2p": {"electrons_per_atom": 2.2, "centre_eV": -5.31, "lower_mark_eV": -9.7, "upper_mark_eV": -1.2}, "O 2p": {"electrons_per_atom": 4.8, "centre_eV": -3.37, "lower_mark_eV": -7.3, "upper_mark_eV": -0.8}}, "shares_within_0.3_eV_of_the_valence_band_top_percent": {"O 2p": 71, "C 2p": 24, "Sr 4d": 1, "H 1s": 1, "the rest": 4}, "shares_within_0.3_eV_of_the_conduction_band_bottom_percent": {"C 2p": 72, "O 2p": 23, "Sr 4d": 1, "the rest": 3}, "shares_of_the_highest_filled_state_percent": {"O 2p": 65, "C 2p": 33, "the rest": 2}, "shares_of_the_lowest_empty_state_percent": {"C 2p": 73, "O 2p": 22, "Sr 4d": 1, "the rest": 4}}, "structure": {"cell": {"a": 7.002, "b": 7.718, "c": 7.965, "alpha": 99.12, "beta": 107.92, "gamma": 103.03}, "sites": [["Sr", "2i", 0.1628, 0.3507, 0.3682], ["H", "2i", 0.1208, 0.9075, 0.3912], ["H", "2i", 0.158, 0.6646, 0.1381], ["H", "2i", 0.385, 0.6879, 0.2752], ["H", "2i", 0.4414, 0.2899, 0.9362], ["C", "2i", 0.027, 0.9333, 0.0616], ["C", "2i", 0.291, 0.0291, 0.6392], ["C", "2i", 0.3515, 0.6638, 0.7122], ["C", "2i", 0.3948, 0.0065, 0.8232], ["C", "2i", 0.4246, 0.8401, 0.857], ["C", "2i", 0.4693, 0.1636, 0.9659], ["O", "2i", 0.0195, 0.7768, 0.9857], ["O", "2i", 0.0745, -0.0023, 0.2303], ["O", "2i", 0.1715, 0.5582, 0.6776], ["O", "2i", 0.1631, 0.8791, 0.5174], ["O", "2i", 0.2401, 0.6125, 0.2293], ["O", "2i", 0.3261, 0.1811, 0.6063], ["O", "2i", 0.4767, 0.629, 0.638]], "relaxed_in": "r²SCAN+rVV10", "starting_structure": "a measured one from the Crystallography Open Database"}, "ground_state": {"method": "r²SCAN+rVV10", "program": "our DFT code", "energy_above_hull_meV_per_atom": 104, "magnetic_order": "none"}, "run_times": {"this_property": ["Our DFT code, r²SCAN+rVV10 single point with density of states, 2 runs (36 atoms, 4×4×4 k-mesh, 576-point k-mesh for the density of states): 80 s to 1.7 min each on 16 vCPUs (AMD EPYC).", "Of these, the runs added for the analysis of the shells (methods run: r²SCAN+rVV10) used 27 vCPU-minutes.", "Of these, the runs added for the analysis of the band edges (methods run: r²SCAN+rVV10) used 21 vCPU-minutes.", "A calculation may also rest on runs that weren't added for it."]}}